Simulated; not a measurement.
{"formula": "ZrCu2Zn", "space_group": "Fm-3m", "property": "orbital make-up of the electronic states", "method": {"name": "r²SCAN, with Löwdin's projections of the states", "program": "our DFT code", "known_error": "In our tests on 61 crystals, our DFT code and VASP agreed within 0.05 eV on a centre and 1 point on a share nine times in ten, but another choice of orbitals often changes a share by 10 to 60% of itself, and typically moves a centre by 0.1 eV, or by 0.3 for an early metal's d and 0.7 for a metal's p."}, "notes": ["Our DFT code projects the states on free atoms' orbitals, made orthogonal by Löwdin's method, and our own script averages over energy, so counts and shares are approximate.", "A shell's centre is the mean energy of the middle 80% of its filled states, over all its element's atoms, and its marks are the means around their 10% and 90% points. Its count includes its share of the bonds, so a formally empty shell has one too.", "In our tests against measurement (in arXiv:1505.05245 and arXiv:2007.11150), r²SCAN put the d states of Zn and Cd 1.6 to 3.2 eV too high.", "Energies are from the Fermi level, and states are counted down to −12 eV, or −17 for Zr 4d and Zn 3d. A shell may have gaps between its marks, so its centre is a mean and needn't be a level. Weight in a distant band can pull a mark far out, and the centre too.", "Densities of states are of both spins, and are converged to about 5%, except beside narrow peaks and in dips. Those at the Fermi level are averaged over about 0.1 eV, so beside a steep edge they take in its tail.", "The rest of the states lies in shells that aren't named, such as most elements' outer s, or in no orbital, as between the atoms. Most metals' empty p shells aren't projected on, so their neighbours' counts and shares take in part of that weight."], "values": {"filled_shells": {"Zr 4d": {"electrons_per_atom": 3.7, "centre_eV": -2.25, "lower_mark_eV": -5.3, "upper_mark_eV": -0.3}, "Cu 3d": {"electrons_per_atom": 9.7, "centre_eV": -3.32, "lower_mark_eV": -4.1, "upper_mark_eV": -2.5}, "Zn 3d": {"electrons_per_atom": 9.9, "centre_eV": -7.13, "lower_mark_eV": -7.3, "upper_mark_eV": -6.8}}, "states_at_the_fermi_level_per_eV_per_atom": 0.31, "mean_states_per_eV_per_atom_in_ranges_from_the_fermi_level": {"−1.5 to 0 eV": 0.55, "−0.3 to 0 eV": 0.44, "0 to 0.3 eV": 0.25, "0 to 1.5 eV": 0.29}, "shares_at_the_fermi_level_percent": {"Zr 4d": 58, "Cu 3d": 15, "Zn 3d": 1, "the rest": 27}, "states_at_the_fermi_level_per_eV_per_atom_of_its_element": {"Zr 4d": 0.71, "Cu 3d": 0.092, "Zn 3d": 0.009}}, "structure": {"cell": {"a": 6.16}, "sites": [["Zr", "4a", 0, 0, 0], ["Cu", "8c", 0.25, 0.25, 0.25], ["Zn", "4b", 0.5, 0.5, 0.5]], "relaxed_in": "r²SCAN", "starting_structure": "a measured one from the Crystallography Open Database"}, "ground_state": {"method": "r²SCAN", "program": "our DFT code", "energy_above_hull_meV_per_atom": 0, "magnetic_order": "none"}, "notes_on_the_results": {"notes": ["Within 1.5 eV of the Fermi level the density of states, per eV and atom and averaged over about 0.1 eV, is highest (0.78) at −0.50 eV. It stays above half of that from −2.03 to −0.12 eV. Within 1.5 eV of the Fermi level it is lowest (0.20) at +0.40 eV."]}, "run_times": {"this_property": ["Our DFT code, r²SCAN single point with density of states (4 atoms, 10×10×10 k-mesh, 18×18×18 k-mesh for the density of states): 10 s on 4 vCPUs (Intel Xeon)."]}}